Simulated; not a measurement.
{"formula": "NiBi3", "space_group": "Pnma", "property": "plasma frequency and Fermi velocity", "method": {"name": "r²SCAN+rVV10", "program": "The DFT code and BoltzTraP2 26.3.1", "known_error": "In our tests on 28 metals, its plasma frequencies missed the measured ones by 13% in the median and were mostly too high, most of all in the magnets Fe and FeSn, at 1.7 and 2.6 times the measured."}, "notes": ["BoltzTraP2 interpolated the bands from 1584 irreducible k-points. The sums over the Fermi surface are at 300 K, without spin–orbit coupling. The plasma frequency is Drude's, unscreened. All electrons are taken to have one mean free path λ, which isn't calculated. Correlations that make electrons heavier are left out."], "values": {"plasma_frequency_eV": 3.32, "rms_fermi_velocity_1e5_m_per_s": 4.98, "resistivity_times_mean_free_path_1e-16_ohm_m2": 23.8, "lowest_plasma_frequency_eV": 2.38, "highest_plasma_frequency_eV": 4.24, "resistivity_times_mean_free_path_along_best_axis_1e-16_ohm_m2": 16.1, "resistivity_times_mean_free_path_along_worst_axis_1e-16_ohm_m2": 37.9}, "structure": {"cell": {"a": 8.84, "b": 4.139, "c": 11.42}, "sites": [["Ni", "4c", 0.0901, 0.25, 0.0176], ["Bi", "4c", 0.3061, 0.25, 0.3873], ["Bi", "4c", 0.3828, 0.25, 0.083], ["Bi", "4c", 0.4044, 0.25, 0.6736]], "relaxed_in": "r²SCAN+rVV10", "starting_structure": "a calculated one from the Materials Project"}, "ground_state": {"method": "r²SCAN+rVV10", "program": "dft", "energy_above_hull_meV_per_atom": 13, "magnetic_order": "none"}, "notes_on_the_results": {"notes": ["The plasma frequency is 4.24 eV along b, 3.07 along a and 2.38 along c, with a root mean square of 3.32.", "The resistivity times λ is 16.1 × 10⁻¹⁶ Ω m² along b, 26.8 along a and 37.9 along c, with a harmonic mean of 23.8."]}, "run_times": {"this_property": ["r²SCAN+rVV10 single point with band energies, 10 runs (16 atoms, 120 k-points): from 17 s (bands at 46 k-points) to 87 s (bands at 792 k-points) on 16 vCPUs (AMD EPYC), summing to 7.5 min.", "BoltzTraP2, band interpolation and Boltzmann transport, 5 runs (16 atoms, 12 bands): from 3 s (46 irreducible k-points) to 15 s (1,584 irreducible k-points) on 4 vCPUs (AMD EPYC), summing to 30 s.", "Together these used 2.0 vCPU-hours."]}}